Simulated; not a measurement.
{"material": "amorphous Si₄₄Se₅₆", "family": "infrared chalcogenide glasses", "design": {"base": "Se", "second": "Si", "second_percent": 44, "third": null, "third_percent": 0, "fourth": null, "fourth_percent": 0}, "nominal_atomic_percent": {"Se": 56.0, "Si": 44.0}, "method": "One cell of this glass, which learned potentials quenched from the melt and DFT then relaxed. One cell's values scatter about the glass's. The melts were cooled under a load, which was chosen to bring six trial glasses near their measured densities. So fast a quench leaves more disorder than a real glass has, and the composition may really crystallise or unmix. VASP then calculated the cells in r²SCAN+rVV10 at one k-point, without spin. A cell counts as relaxed if no force is over 0.15 eV/Å. A learned potential proposes how the ions follow a strain or a field, and directions in which it slides are pinned. That can leave one cell's modulus a fifth too high. The moduli are Voigt's averages, an upper bound. Neighbours are counted within 0.4 Å of the sum of their covalent radii but not across four-membered rings, and their means are over the atoms. The mean bond length averages each kind of bond's median. The formation energy is from the elements' crystals and molecules, whose runs had their own cutoff and k-meshes, with no correction. The electrons' responses are plain r²SCAN's. The spectrum is of independent electrons on a finer mesh, with the empty bands raised by HSE06's shift. Tauc's line is fitted where α is 100,000 to 400,000 per cm. The index is at 1550 nm, from that spectrum alone. The index leaves out the defects' absorption, below the Tauc gap or under 0.25 eV in r²SCAN. A nearly gapless cell's index can be a fifth from the others'.", "check_against_measurements": {"summary": "Against measurements on chalcogenide films and glasses, this method's mean error, and its root-mean-square error in a change, were: density 3% low and 4% (32 cases, and 1 with no value); Young's modulus 14% low and 20% (32 cases); index 7% high and 11% (18 cases); dielectric constant κ 4% high and 24% (8 cases, and 2 with no value); Tauc gap 22% low and 29% (27 cases). Over amorphous materials of all sorts, they were 1% high and 2% for 50 bond lengths, and 1% high and 13% for 53 coordination numbers. Between like materials the Tauc gap did no better than predicting no change. There were too few cases to judge dielectric constant κ. No formation energy or thermal conductivity was compared.", "properties": {"density": {"bar": "met", "least_change_taken_as_resolved": "10%"}, "Young's modulus": {"bar": "missed, with an error in a change of 20%, against a bar of 13% and 44% for predicting no change", "least_change_taken_as_resolved": "22%"}, "refractive index": {"bar": "missed, with an error in a change of 11%, against a bar of 3.5% and 22% for predicting no change", "least_change_taken_as_resolved": "13%"}, "mean bond length": {"bar": "missed, with an error in a change of 2.7% among films, against a bar of 2% and 22% for predicting no change", "least_change_taken_as_resolved": "4%"}, "mean coordination number": {"bar": "missed, with an error in a change of 13% (15% among films), against a bar of 10% and 69% for predicting no change", "least_change_taken_as_resolved": "17%"}}, "failed": {"Tauc gap, between like materials": "an error in a change of 29%, against a bar of 9% and 24% for predicting no change"}}, "atoms_in_the_cell": {"Se": 56, "Si": 44}, "density_g_per_cm3": 3.184, "youngs_modulus_gpa": 20.952, "mean_coordination": 2.88, "mean_bond_length_angstrom": 2.309, "formation_energy_ev_per_atom": -0.29, "static_dielectric_constant": 6.765, "refractive_index": 2.31, "tauc_gap_ev": 2.341, "bulk_modulus_gpa": 15.232, "shear_modulus_gpa": 8.244, "electronic_dielectric_constant": 5.346, "hse06_gap_between_levels_at_gamma_ev": 1.028, "failures": [], "structure_from_the_learned_potential": {"cubic_cell_side_angstrom": 14.189, "positions_angstrom": {"Se": [[3.382, 2.68, 9.08], [12.494, 9.827, 9.617], [2.344, 2.542, 3.923], [10.036, 13.678, 2.999], [4.214, 8.718, 2.462], [11.23, 0.635, 6.141], [5.483, 4.29, 4.609], [7.879, 8.973, 1.961], [0.736, 8.925, 3.843], [8.899, 2.503, 4.932], [4.548, 12.798, 9.579], [9.807, 11.468, 7.393], [2.463, 12.296, 3.038], [13.338, 9.544, 13.057], [7.229, 9.988, 12.482], [3.232, 9.301, 6.253], [3.116, 0.791, 12.404], [6.478, 13.845, 12.345], [12.744, 11.144, 2.358], [9.013, 5.954, 3.355], [6.252, 5.044, 9.112], [13.671, 0.397, 3.404], [2.488, 9.799, 9.534], [12.252, 14.052, 0.016], [6.284, 9.638, 8.412], [6.201, 0.944, 3.152], [10.016, 6.806, 13.633], [7.206, 1.724, 8.485], [12.073, 4.044, 12.65], [11.291, 3.192, 2.149], [6.562, 7.775, 5.236], [12.717, 6.504, 3.403], [6.802, 12.474, 1.471], [6.119, 5.573, 1.048], [4.28, 4.557, 12.338], [13.187, 11.562, 6.532], [9.795, 11.588, 14.076], [14.188, 7.059, 7.575], [13.865, 1.477, 11.454], [13.666, 3.431, 5.561], [10.796, 8.326, 6.32], [0.843, 4.667, 10.983], [11.229, 6.578, 10.199], [11.594, 13.526, 9.582], [1.444, 2.88, 0.197], [6.091, 11.189, 4.755], [9.421, 1.442, 11.931], [0.871, 12.524, 10.441], [2.515, 6.073, 4.906], [11.975, 3.129, 9.04], [9.154, 5.0, 7.479], [1.474, 6.799, 0.54], [4.208, 7.892, 12.385], [0.388, 0.854, 7.753], [3.394, 6.361, 8.983], [3.666, 11.456, 13.124]], "Si": [[10.181, 4.18, 4.099], [3.045, 4.558, 10.362], [7.051, 2.987, 3.686], [12.141, 6.001, 13.849], [12.725, 2.062, 7.156], [5.589, 2.895, 9.617], [1.065, 14.007, 12.143], [11.554, 12.932, 7.381], [9.362, 3.369, 0.73], [13.737, 0.03, 9.715], [0.641, 6.967, 11.122], [4.759, 4.247, 2.386], [14.189, 10.893, 0.448], [12.137, 13.438, 2.197], [11.661, 10.101, 7.477], [9.859, 4.568, 12.989], [8.878, 13.373, 0.995], [12.136, 6.523, 6.811], [0.2, 13.19, 14.162], [4.645, 10.532, 9.759], [6.228, 9.261, 3.532], [4.912, 1.967, 1.5], [5.001, 9.967, 12.009], [2.899, 8.251, 4.264], [12.132, 5.057, 5.048], [11.189, 5.199, 8.421], [7.831, 4.469, 2.068], [2.529, 4.678, 3.068], [13.19, 7.643, 9.568], [6.074, 3.156, 11.902], [0.876, 4.731, 1.419], [1.011, 10.676, 2.493], [8.552, 1.327, 14.096], [5.509, 9.528, 6.259], [2.572, 1.652, 1.82], [8.128, 3.763, 9.087], [12.748, 5.043, 1.677], [8.443, 3.497, 11.43], [7.743, 10.696, 0.42], [2.76, 7.823, 10.602], [13.995, 7.323, 13.248], [1.205, 13.945, 1.999], [6.223, 1.58, 13.652], [4.392, 13.206, 11.84]]}}, "structure_relaxed_by_dft": {"cubic_cell_side_angstrom": 14.343, "positions_angstrom": {"Se": [[3.422, 2.773, 9.251], [12.735, 9.817, 9.742], [2.258, 2.622, 3.909], [10.145, 13.914, 2.915], [4.248, 8.895, 2.473], [11.302, 0.583, 6.293], [5.618, 4.257, 4.595], [7.894, 9.125, 1.946], [0.773, 9.078, 3.818], [9.139, 2.622, 4.779], [4.462, 12.87, 9.642], [9.974, 11.49, 7.547], [2.465, 12.499, 3.063], [13.76, 9.679, 13.126], [7.163, 10.209, 12.626], [3.237, 9.347, 6.285], [3.052, 0.768, 12.473], [6.385, 14.013, 12.402], [12.883, 11.268, 2.34], [9.269, 5.983, 3.097], [6.356, 5.153, 9.244], [13.82, 0.34, 3.397], [2.412, 9.856, 9.649], [12.418, 14.171, 14.321], [6.212, 9.714, 8.48], [6.384, 1.059, 3.018], [10.188, 6.801, 13.802], [7.191, 1.802, 8.577], [12.258, 4.131, 12.848], [12.058, 3.194, 2.452], [6.602, 7.869, 5.249], [13.127, 6.527, 3.623], [6.821, 12.671, 1.485], [6.079, 5.819, 1.189], [4.37, 4.626, 12.505], [13.341, 11.684, 6.742], [9.771, 11.748, 14.203], [14.34, 6.941, 7.758], [13.932, 1.451, 11.616], [13.781, 3.447, 5.851], [11.071, 8.374, 6.412], [0.89, 4.702, 11.215], [11.323, 6.581, 10.292], [11.656, 13.653, 9.739], [1.514, 2.989, 0.19], [6.113, 11.28, 4.818], [9.411, 1.45, 12.008], [0.785, 12.635, 10.591], [2.621, 6.17, 4.897], [12.051, 3.104, 9.246], [9.293, 4.908, 7.554], [1.598, 6.932, 0.506], [4.152, 8.002, 12.532], [0.292, 0.812, 7.913], [3.409, 6.42, 9.164], [3.606, 11.588, 13.207]], "Si": [[10.489, 4.227, 3.856], [3.099, 4.623, 10.568], [7.278, 3.124, 3.556], [12.312, 6.032, 14.119], [12.778, 2.048, 7.339], [5.641, 3.007, 9.748], [1.008, 14.142, 12.266], [11.662, 13.034, 7.536], [9.455, 3.267, 0.753], [13.799, 14.343, 9.87], [0.6, 6.99, 11.314], [4.849, 4.341, 2.4], [0.016, 11.033, 0.465], [12.247, 13.589, 2.156], [11.846, 10.143, 7.632], [9.981, 4.52, 13.247], [8.878, 13.614, 0.926], [12.29, 6.482, 6.925], [0.215, 13.33, 14.316], [4.57, 10.606, 9.849], [6.268, 9.375, 3.549], [4.98, 2.058, 1.459], [4.945, 10.075, 12.123], [2.922, 8.361, 4.249], [12.267, 5.055, 5.123], [11.304, 5.161, 8.535], [7.942, 4.536, 1.825], [2.625, 4.747, 3.07], [13.314, 7.598, 9.713], [6.168, 3.23, 12.021], [0.989, 4.888, 1.408], [1.016, 10.872, 2.52], [8.487, 1.423, 14.164], [5.513, 9.597, 6.294], [2.619, 1.741, 1.809], [8.205, 3.811, 9.222], [13.046, 5.126, 1.823], [8.566, 3.591, 11.587], [7.722, 10.877, 0.43], [2.698, 7.887, 10.746], [14.162, 7.392, 13.472], [1.228, 14.149, 1.976], [6.2, 1.603, 13.724], [4.332, 13.329, 11.909]]}}, "run_times": ["melt and quench on a learned NEP in LAMMPS, and an anneal on PET-MAD-S 1.6, 6 runs (100 atoms): 1,025 to 1,618 s each on 4 vCPUs (AMD EPYC).", "r²SCAN+rVV10 relaxation in VASP, 6 runs (100 atoms): 520 to 2,048 s each on 16 vCPUs (AMD EPYC, Intel Xeon).", "r²SCAN response to a field in VASP, 4 runs (100 atoms): 1,579 to 2,584 s each on 16 vCPUs (AMD EPYC, Intel Xeon).", "r²SCAN+rVV10 force constants in VASP, 4 runs (100 atoms): 513 to 902 s each on 16 vCPUs (AMD EPYC, Intel Xeon).", "r²SCAN+rVV10 elastic constants in VASP, 6 runs (100 atoms): 1,045 to 1,796 s each on 16 vCPUs (AMD EPYC, Intel Xeon).", "HSE06 levels in VASP, 4 runs (100 atoms): 82 to 238 s each on 16 vCPUs (AMD EPYC, Intel Xeon).", "r²SCAN optical spectrum in VASP, 4 runs (100 atoms): 443 to 926 s each on 16 vCPUs (AMD EPYC, Intel Xeon)."]}